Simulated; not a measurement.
{"formula": "Eu2CrSnO6", "space_group": "Fm-3m", "property": "magnetic ground state among collinear orders", "method": {"name": "r²SCAN+U (U = 1 eV on Cr)", "program": "dft", "known_error": "On oxides and halides with a U in our tests, it told rightly whether a magnet has a net moment or is an antiferromagnet in 158 of 184, missed measured ordered moments by 0.3 μB on average, and gave an order to 10 of 11 that really have none. Its competing phases and elements may have used any of our builds. Put on one zero, their energies agreed within 0.13 meV per atom in nine of ten, but about one magnetic run in fifty ended in another state."}, "notes": ["The moments are spins alone, and a site's is that within a sphere whose radius is about 0.4 of its atom's shortest bond.", "The values with spin–orbit coupling rest on a further run, with no atom moved and the spins started along c. All the others leave it out.", "The polarisation is averaged over about 0.1 eV.", "r²SCAN can make the volume of a compound of divalent Eu 5% too small."], "caution": "Some of these results are doubtful; see the notes after them.", "values": {"magnetic_order": "ferromagnetic", "kind_of_order_is_decided_in_this_method": true, "net_moment_μB_per_formula_unit": 16.0, "magnetisation_T": 1.52, "site_moments_μB": {"Eu": 6.51, "Cr": 2.33}, "spin_polarisation_at_fermi_level_percent": 100, "whole_band_gap_of_the_insulating_spin_eV": 4.55, "with_spin_orbit": {"sizes_of_spin_moments_μB": {"Eu": 6.48, "Cr": 2.33}, "net_spin_moment_μB_per_formula_unit": 15.96}, "without_it_on_the_same_k_points": {"sizes_of_spin_moments_μB": {"Eu": 6.51, "Cr": 2.33}, "net_spin_moment_μB_per_formula_unit": 16.0}, "list_of_orders": [{"order": "parallel spins", "energy_meV_per_magnetic_atom": 0}, {"order": "spins opposed in half of the Cr–Cr pairs at 5.58 Å, half of the Eu–Eu pairs at 3.95 Å and 1/4 of the Cr–Eu pairs at 3.42 Å", "energy_meV_per_magnetic_atom": 7.5}, {"order": "spins opposed in none of the Cr–Cr pairs at 5.58 Å, all of the Eu–Eu pairs at 3.95 Å and half of the Cr–Eu pairs at 3.42 Å", "energy_meV_per_magnetic_atom": 8.7}, {"order": "Cr opposed to Eu (spins opposed in none of the Cr–Cr pairs at 5.58 Å, none of the Eu–Eu pairs at 3.95 Å and all of the Cr–Eu pairs at 3.42 Å)", "energy_meV_per_magnetic_atom": 14.1}]}, "structure": {"cell": {"a": 7.895}, "sites": [["Eu", "8c", 0.25, 0.25, 0.25], ["Cr", "4a", 0, 0, 0], ["Sn", "4b", 0.5, 0.5, 0.5], ["O", "24e", 0.2458, 0, 0]], "relaxed_in": "r²SCAN+U (U = 1 eV on Cr)", "starting_structure": "a calculated one from the Alexandria database"}, "ground_state": {"method": "r²SCAN+U", "program": "dft", "energy_above_hull_meV_per_atom": 72}, "notes_on_the_results": {"notes": ["By their coarse meshes of k-points, the list's energies can be several meV off.", "This is the lowest state found from 22 collinear starts. The list's distances and energies, per Eu or Cr atom, are from rougher runs with fewer k-points, on one structure close to the final one. With the two compared states relaxed and with the full k-points, the best other state lies 7.4 meV per Eu or Cr atom higher. The list leaves out further states, from +13.1 up.", "Parallel spins gain 18.7 meV per Eu or Cr atom on leaving the crystal's symmetry, under which the electrons share a degenerate level's orbitals equally. That comes from filling some of those orbitals rather than others, together with the distortion, and mostly from the filling if the atoms hardly move.", "The electrons with a U may settle in several states, and this is the lowest that a search found in this cell.", "It is a half-metal, with its gap in the minority spin. r²SCAN puts europium's filled 4f states too high, which often closes a gap, and then makes its magnetic order and spin polarisation unreliable. In that functional the crystal's electrons nearly fill whole bands, so the real one may well be a semiconductor."]}}